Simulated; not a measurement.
{"formula": "BaMoO3", "space_group": "Cm", "property": "orbital make-up of the electronic states", "method": {"name": "r²SCAN+U (U = 2.7 eV on Mo), with Löwdin's projections of the states", "program": "our DFT code", "known_error": "In our tests on eleven compounds of Cr to Ni, VASP's U, which acts on other orbitals than our DFT code's, gave the d states 1 to 9 points more of the valence edge, in one made the lowest empty state another band's, and moved the d states' centre up by up to 0.4 eV and the anion's p down by up to 0.6 in the five where those were compared, while another choice of orbitals often changes a share by 10 to 60% of itself."}, "notes": ["Our DFT code projects the states on free atoms' orbitals, made orthogonal by Löwdin's method, and our own script averages over energy, so counts and shares are approximate.", "A shell's centre is the mean energy of the middle 80% of its filled states, over all its element's atoms, and its marks are the means around their 10% and 90% points. Its count includes its share of the bonds, so a formally empty shell has one too.", "What a shell has below the lowest energy that is counted, as in the 2s bands of N, O and F, is left out, so its count can be short.", "Energies are from the valence-band top, and states are counted down to −12 eV, or −17 for Ba 5p. A shell may have gaps between its marks, so its centre is a mean and needn't be a level. Weight in a distant band can pull a mark far out, and the centre too.", "The U lowers the filled states of the shell that it acts on and raises the empty ones, so these figures depend on its size.", "The shares of the highest filled and the lowest empty state are means over any states that are degenerate with them. Those within 0.3 eV can differ, since a flatter band nearby can outweigh that state.", "The rest of the states lies in shells that aren't named, such as most elements' outer s, or in no orbital, as between the atoms. Most metals' empty p shells aren't projected on, so their neighbours' counts and shares take in part of that weight.", "The empty d shell of Ba is projected on for the shares, and not for the counts.", "The d shell of Ba is wide enough to take in part of the neighbours' states, so its weight in the filled states can be too high.", "These states are calculated without spin–orbit coupling, which would split Ba 5p.", "The remaining notes are on the crystal's structure and ground state.", "The gap in r²SCAN+U may be too narrow, but a U on Mo or W can also open a gap in a crystal that is really a metal.", "r²SCAN+U can choose the wrong magnetic order, or give one to a crystal that really has none.", "With a U, an order of the d orbitals can distort a crystal far more than it really does."], "caution": "The crystal's structure or ground state is in some doubt; see the notes after the results.", "structure": {"cell": {"a": 10.257, "b": 5.889, "c": 8.019, "beta": 115.58}, "sites": [["Ba", "2a", 0, 0, 0], ["Ba", "2a", 0.2111, 0, 0.6348], ["Ba", "2a", 0.429, 0, 0.2773], ["Mo", "2a", 0.592, 0, 0.7829], ["Mo", "2a", 0.7151, 0, 0.1356], ["Mo", "2a", 0.8324, 0, 0.4936], ["O", "2a", 0.4947, 0, 0.9573], ["O", "2a", 0.7038, 0, 0.6361], ["O", "2a", 0.9329, 0, 0.3142], ["O", "4b", 0.1905, 0.2698, 0.3091], ["O", "4b", 0.234, 0.2636, 0.9662], ["O", "4b", 0.4606, 0.2539, 0.6392]], "relaxed_in": "r²SCAN+U (U = 2.7 eV on Mo)", "starting_structure": "a calculated one from the Open Quantum Materials Database"}, "values": {"filled_shells": {"Ba 5p": {"electrons_per_atom": 5.9, "centre_eV": -12.71, "lower_mark_eV": -13.0, "upper_mark_eV": -12.0}, "Mo 4d": {"electrons_per_atom": 3.8, "centre_eV": -4.41, "lower_mark_eV": -6.6, "upper_mark_eV": -0.6}, "O 2p": {"electrons_per_atom": 5.0, "centre_eV": -4.07, "lower_mark_eV": -6.2, "upper_mark_eV": -2.2}}, "shares_within_0.3_eV_of_the_valence_band_top_percent": {"Mo 4d": 52, "O 2p": 42, "Ba 5d": 3, "the rest": 3}, "shares_within_0.3_eV_of_the_conduction_band_bottom_percent": {"Mo 4d": 68, "O 2p": 25, "Ba 5d": 3, "the rest": 3}, "shares_of_the_highest_filled_state_percent": {"Mo 4d": 51, "O 2p": 44, "Ba 5d": 2, "the rest": 4}, "shares_of_the_lowest_empty_state_percent": {"Mo 4d": 70, "O 2p": 25, "Ba 5d": 2, "the rest": 3}}, "ground_state": {"method": "r²SCAN+U", "program": "our DFT code", "energy_above_hull_meV_per_atom": 107, "magnetic_order": "antiferromagnetic"}, "notes_on_the_results": {"notes": ["The highest energy at which Ba 5p holds most of the states is −12.50 eV, and the next band begins 5.50 eV above that.", "The remaining notes are on the crystal's structure and ground state.", "The crystal's relaxation began in space group R-3m with 15 atoms in the primitive cell, and didn't keep that symmetry.", "The crystal lies 107 meV per atom above another structure of this formula, one built by analogy with a form of SrMoO₃, in space group P4/mmm.", "Another structure of this formula, one from the Materials Project in space group P4/mmm, lies 87 meV per atom below the crystal.", "The electrons with a U may settle in several states, and this is the lowest that a search found in this cell.", "A U works against bonds between atoms of Mo or W, and favours moments in their place: in our tests with r²SCAN, it removed the pairs of MoO₂'s measured structure, and took the real La₂Mo₂O₇ from 9 to 67 meV per atom above the hull. This crystal has such bonds, so its energy above the hull is probably too high. Here such atoms have moments and lie near enough to bond, so those moments, the structure and any gap may be false."]}, "run_times": {"this_property": ["Our DFT code, r²SCAN+U single point with density of states, 2 runs (30 atoms, 108 k-points, 600-point k-mesh for the density of states, spin-polarised): 8.4 to 15 min each on 16 vCPUs (AMD EPYC).", "Of these, the runs added for the analysis of the shells (methods run: r²SCAN+U) used 4.0 vCPU-hours.", "Of these, the runs added for the analysis of the band edges (methods run: r²SCAN+U) used 2.2 vCPU-hours.", "A calculation may also rest on runs that weren't added for it."]}}